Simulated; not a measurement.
{"formula": "Ta4Nb3Pt", "space_group": "P4/mmm", "property": "plasma frequency and Fermi velocity", "method": {"name": "r²SCAN", "program": "The DFT code and BoltzTraP2 26.3.1", "known_error": "In our tests on 28 metals, its plasma frequencies missed the measured ones by 13% in the median and were mostly too high, most of all in the magnets Fe and FeSn, at 1.7 and 2.6 times the measured."}, "notes": ["BoltzTraP2 interpolated the bands from 150 irreducible k-points. The sums over the Fermi surface are at 300 K, without spin–orbit coupling. The plasma frequency is Drude's, unscreened. All electrons are taken to have one mean free path λ, which isn't calculated. Correlations that make electrons heavier are left out."], "values": {"plasma_frequency_eV": 6.19, "rms_fermi_velocity_1e5_m_per_s": 6.46, "resistivity_times_mean_free_path_1e-16_ohm_m2": 8.73, "lowest_plasma_frequency_eV": 6.14, "highest_plasma_frequency_eV": 6.21, "resistivity_times_mean_free_path_along_best_axis_1e-16_ohm_m2": 8.63, "resistivity_times_mean_free_path_along_worst_axis_1e-16_ohm_m2": 8.79}, "structure": {"cell": {"a": 6.498, "c": 3.323}, "sites": [["Ta", "4j", 0.249, 0.249, 0], ["Nb", "1b", 0, 0, 0.5], ["Nb", "2e", 0, 0.5, 0.5], ["Pt", "1d", 0.5, 0.5, 0.5]], "relaxed_in": "r²SCAN", "starting_structure": "a calculated one from the Alexandria database"}, "ground_state": {"method": "r²SCAN", "program": "dft", "energy_above_hull_meV_per_atom": 6, "magnetic_order": "none"}, "notes_on_the_results": {"notes": ["The plasma frequency is 6.21 eV in the ab plane and 6.14 along c, with a root mean square of 6.19. On their own k-mesh, these sums have 0.62 states per eV and atom at the Fermi level.", "The resistivity times λ is 8.79 × 10⁻¹⁶ Ω m² in the ab plane and 8.63 along c, with a harmonic mean of 8.73."]}, "run_times": {"this_property": ["r²SCAN single point with band energies, 2 runs (8 atoms, 300 k-points): 10 s (bands at 64 k-points) and 16 s (bands at 150 k-points) on 4 vCPUs (AMD EPYC).", "r²SCAN single point with band energies (8 atoms, 300 k-points, bands at 320 k-points): 13 s on 16 vCPUs (AMD EPYC).", "BoltzTraP2, band interpolation and Boltzmann transport, 2 runs (8 atoms): 7 s (7 bands, 150 irreducible k-points) and 8 s (8 bands, 64 irreducible k-points) on 4 vCPUs (AMD EPYC).", "Together these used 6.2 vCPU-minutes."]}}